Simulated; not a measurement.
{"formula": "Li2Rh2US6", "space_group": "C2/m", "property": "magnetic ordering temperature, exchange couplings and magnons", "method": {"name": "r²SCAN fit to collinear orders' energies, with a classical Monte Carlo", "program": "The DFT code and UppASD 6.0.2", "known_error": "Our tests had too few crystals with such spins to give its error."}, "notes": ["These values belong to the calculated collinear order, which may well not be the real one, and another order would have others.", "The couplings are from the energies of collinear orders, with the relaxed crystal held. 10 runs were made, in cells of up to 22 atoms. The k-meshes have 48 to 60 points.", "The Curie–Weiss temperature is much rougher than an ordering temperature, and can have the wrong sign where couplings compete.", "With the same couplings, quantum spins S would have mean-field and Curie–Weiss temperatures (S + 1)/S times as large as these classical ones.", "The remaining notes are on the crystal's structure and ground state.", "A partly filled 5f shell has several states in r²SCAN, and a calculation can end in one that is up to 0.1 eV per atom above the lowest, with another gap and another ranking of the magnetic orders.", "The ground state's moments on uranium are the spins alone, without the orbital moments that spin–orbit coupling brings. The real moments on uranium, and their order, may be quite different, or they may vanish.", "r²SCAN puts the filled 5f levels of uranium too high and the empty ones too low, so the real gap may be much wider than r²SCAN's.", "The ground state's two gaps alone don't show whether spin–orbit coupling has inverted the bands.", "r²SCAN can choose the wrong magnetic order, or give one to a crystal that really has none."], "caution": "Some of these results are doubtful; see the notes after them.", "values": {"neel_temperature_K": null}, "structure": {"cell": {"a": 6.029, "b": 10.755, "c": 6.587, "beta": 108.33}, "sites": [["Li", "4g", 0, 0.163, 0], ["Rh", "4h", 0, 0.3345, 0.5], ["U", "2c", 0, 0, 0.5], ["S", "4i", 0.2869, 0, 0.2668], ["S", "8j", 0.2427, 0.3135, 0.2727]], "relaxed_in": "r²SCAN", "starting_structure": "a calculated one from the Alexandria database"}, "ground_state": {"method": "r²SCAN", "program": "dft", "energy_above_hull_meV_per_atom": 15, "magnetic_order": "antiferromagnetic"}, "notes_on_the_results": {"notes": ["Because of the f moments of U, none of the figures below is given as a value.", "They are fitted to E = −Σ J e·e over pairs of unit vectors, so a positive J favours parallel spins. There are 5 couplings, out to 8.3 Å, which take in those of longer bonds. They have as many terms as there are energies, so nothing tests the fit. The spins are U 2.0 μB, by the orders' net moments. Spin–orbit coupling is left out, and the functional describes the f moments of U badly, so what follows may be far from the truth.", "The chief couplings in meV, each with the first atom's number of such neighbours and how their spins lie: U–U −4.47 (2 at 6.03 Å, opposed), −0.12 (4 at 6.16 Å, half opposed), +0.02 (2 at 6.59 Å, opposed), +0.09 (2 at 7.40 Å, parallel), +0.21 (4 at 8.30 Å, half opposed).", "All of one atom's couplings add up to: U +9.07 meV. In such a sum each counts as positive where it favours this order. In the model, parallel spins lie 8.7 meV per spin above this order, with the structure held.", "Cooled in UppASD, the model ends in a spiral or canted state, 0.36 meV per spin below this order. That gain is 7.3% of the cooled state's energy. In that state the U–U pairs at 6.16 Å that are parallel in this order have a mean cosine of 0.00, and the U–U pairs at 8.30 Å that are opposed in this order have a mean cosine of +0.98.", "In a classical Monte Carlo (UppASD) the cooled state orders at 14 K, against 38 K in mean field. That state isn't the collinear order that was calculated. The Curie–Weiss temperature is −32 K for these classical spins."]}, "run_times": {"this_property": ["r²SCAN single point, 10 runs (22 atoms, spin-polarised): from 20 s (50 k-points) to 48 s (48 k-points) on 16 vCPUs (Intel Xeon), summing to 5.4 min.", "UppASD, classical Heisenberg Monte Carlo temperature scan with the model's ground state (2 spins and 14 couplings per cell, supercells of some thousands of spins): 18 s on 16 vCPUs (AMD EPYC).", "Together these used 91 vCPU-minutes."]}}